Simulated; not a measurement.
{"property": "adsorption energy", "adsorbate": "WCl5", "adsorbate_name": "tungsten pentachloride", "adsorbate_formula": "Cl5W", "surface": "bare Pt(111)", "series": ["Adsorption of compounds of W on bare Pt(111), changing the ligands", "Adsorption of the compounds MCl5 on bare Pt(111), changing the central atom M", "Adsorption of WCl5 on the close-packed faces of bare metals, changing the metal"], "definition": "The energy of the slab with one adsorbate, less those of the relaxed clean slab and the free adsorbate, so that a negative one means binding. It has no zero-point, thermal or spin–orbit term.", "method": "Plane-wave PAW DFT, with a dipole correction and Gaussian smearing of 0.2 eV, extrapolated to none. r²SCAN+rVV10 relaxed the slabs at a cutoff of 570 eV with a Γ-centred 3×3 mesh. rev-vdW-DF2 and vdW-DF2 each relaxed the lowest structure and its references again, with no search of its own (so a looser form may be lower in it) and with the slab scaled to its own lattice, at 510 eV (570 for vdW-DF2). The free adsorbate is in a box, at Γ with 0.01 eV of smearing. The DFT code's cutoffs are the middle of a smooth edge, and its single points have its search for lower electronic states. Its runs with the adsorbate are spin-polarised, with a free moment.", "slab": "The slab was cut from the bulk crystal, with 4 atomic layers. The lowest 2 are held at the bulk's places. Its cell has 64 Pt, and one adsorbate on one side, which is 0.94 per nm².", "search": "The learned potential PET-MAD with D3 and another learned potential proposed poses from 208 starts and 48 further moves. DFT took a few steps in 10 trials, and went on to relax 4. The search was for the whole molecule, and didn't look for its reactions, whose products may lie much lower. Starts were put in contact, so a barrier may lie between the gas and a structure here.", "known_errors": "Against 16 measured energies of NH₃ and small organic molecules on Cu, Ag, Au and Pt, r²SCAN+rVV10 failed our check. It missed them by 0.22 eV on average (31% of their mean), always binding too strongly, and changes between like cases by 0.22 eV (42%). The other methods' errors in the energies were 11% in rev-vdW-DF2, 34% in vdW-DF2 and 55% in RPBE (4 cases). None of those adsorbates had Cl or W. Against the RPA on its own structures, on Cu, Ru, Mo and TiN, r²SCAN+rVV10 bound molecules more strongly by 0.42 eV on average (44%, in 38 cases), and atoms and radicals by 0.45 eV (12%, in 17). rev-vdW-DF2 did so by 21% and 13%. In 70 random cases, two searches that were at least as thorough as this one differed by over 0.05 eV in five (by up to 1.2 eV, or about 50%), and in a sixth only one of them found a minimum with the molecule whole. So a lower structure is missed in a few per cent or more. In 25 cases, 1.3 to 2 times the area moved the energy by 0.02 eV on average (1%), and 0.19 at most. On ten metallic faces two more held layers moved CO's and O's energies by 0.06 eV on average (2%), and by 0.13 at most.", "notes": ["The energies here count from the unsheared slab, with the crystal's own stacking."], "doubts": ["Some of these results are doubtful; see the notes after them."], "adsorption_energy_eV": {"r²SCAN+rVV10": -2.95, "rev-vdW-DF2": -2.56, "vdW-DF2": null}, "why_null": {"vdW-DF2": "It didn't keep this form in that functional. It is split into Cl3W (bonded to the surface's Pt) and 2 × Cl (bonded to the surface's Pt). Within the adsorbate 2 W–Cl bonds opened."}, "agreement": "The 2 functionals agree on the sign. They span 0.39 eV, or 13% of r²SCAN+rVV10's value.", "log10_of_the_desorption_rate_per_s": {"about": "Only an estimate, which takes the binding energy for the barrier. Its prefactor of 1e16 per second is assumed, and could be off by two or three powers of ten. Each 0.1 eV of error in the energy is about another, and r²SCAN+rVV10 mostly binds too strongly, so the true rate is probably higher, and may lie outside the range. A reaction may come first.", "150 °C": {"r²SCAN+rVV10": -19, "range_over_the_functionals": [-19, -14]}, "300 °C": {"r²SCAN+rVV10": -10, "range_over_the_functionals": [-10, -7]}}, "in_r²SCAN+rVV10": {"geometry": {"about": "A bond here is a distance within 0.4 Å of the sum of two covalent radii, or 0.3 Å with H.", "binding": "Its W is bonded to 3 Pt of the surface; 4 of its Cl are each bonded to 1 Pt of the surface.", "bonds_to_the_surface": {"adsorbate W (which had bonds to 5 Cl) to surface Pt": {"ang": [2.52, 2.78, 2.78], "bond_index_ICOBI": [0.7, 0.36, 0.36]}, "adsorbate Cl (which had bonds to 1 W) to surface Pt": {"ang": [2.39, 2.39, 2.44, 2.44], "bond_index_ICOBI": [0.33, 0.33, 0.24, 0.24]}}, "height_of_its_lowest_W_over_the_outermost_Pt_ang": 2.17, "its_most_changed_bonds_free_and_adsorbed_ang": {"W–Cl": [[2.234, 2.531], [2.31, 2.531], [2.225, 2.397], [2.309, 2.397]]}, "largest_move_in_the_slab_but_for_H_ang": {"Pt": 0.15}, "shortest_distance_to_its_periodic_images_ang": 6.71}, "parts_of_the_energy_eV": {"straining_the_slab": 0.3, "straining_the_adsorbate": 2.9, "joining_the_two_in_those_shapes": -6.15}, "rVV10's_term_within_the_whole_eV": -0.99, "bader_charges_e": {"net_on_the_adsorbate's_atoms": -0.16, "at_its_closest_bonds_before_and_after": {"adsorbate W (which had bonds to 5 Cl)": [2.25, 1.94], "adsorbate Cl (which had bonds to 1 W)": [-0.42, -0.41], "surface Pt": [-0.05, -0.17]}}, "dipole_of_the_free_adsorbate_debye": 0.58, "work_function_clean_and_covered_eV": [5.82, 5.91], "d_band_centre_of_the_clean_site_from_the_fermi_level_eV": {"Pt": -2.36}, "moments_muB": {"free_adsorbate": 1.0, "clean_slab": 0.0, "slab_with_the_adsorbate": 1.18, "of_which_on_the_adsorbate_by_hirshfeld": -0.93, "largest_on_an_atom_of_the_slab": {"Pt": 0.05}}, "vibrations": {"about": "Harmonic and unscaled. The slab is fixed but for atoms bonded to the adsorbate (unless 6.5 or more times as heavy as their partner), so some modes are partly the slab's. The zero-point change is with all of it fixed. The adsorbed list has only modes with over 12% of their kinetic energy on the adsorbate. Modes against the surface are rough, and those under 100 cm⁻¹ aren't listed.", "free_per_cm": [420, 410, 390, 362, 335, 188, 169, 166, 143, 108], "adsorbed_per_cm": [354, 296, 283, 258, 256, 217, 210, 202, 187, 174, 159, 155, 131, 122, 120, 117, 104], "change_of_zero_point_energy_on_adsorption_eV": 0.02}, "other_relaxed_structures": [{"binding": "Its W is bonded to 2 Pt of the surface; 4 of its Cl are each bonded to 1 Pt of the surface.", "closest_bonds": ["adsorbate W (which had bonds to 5 Cl) to surface Pt, 2.43 Å", "adsorbate W (which had bonds to 5 Cl) to surface Pt, 2.92 Å"], "energy_from_the_same_zero_eV": -2.87}, {"binding": "Its W is bonded to 1 Pt of the surface; 3 of its Cl are each bonded to 1 Pt of the surface.", "closest_bonds": ["adsorbate W (which had bonds to 5 Cl) to surface Pt, 2.40 Å", "adsorbate Cl (which had bonds to 1 W) to surface Pt, 2.38 Å"], "energy_from_the_same_zero_eV": -2.73}], "structure": {"about": "In Å, from the slab's nearest atom, with z along the outward normal.", "cell_ang": [[11.102, 0.0, 0.0], [-5.551, 9.615, 0.0], [0.0, 0.0, 28.0]], "adsorbate": ["W -0.34 -3.05 2.09", "Cl -0.54 -0.54 2.27", "Cl 1.97 -2.50 2.41", "Cl 0.34 -5.33 2.41", "Cl -0.67 -2.86 4.37", "Cl -2.62 -4.13 2.27"], "nearest_atoms_of_the_slab": ["Pt 0.00 0.00 0.00", "Pt -2.81 -4.87 0.00", "Pt 0.02 -4.90 0.04", "Pt 1.44 -2.44 0.04", "Pt -1.41 -2.43 -0.10", "Pt -4.18 -2.42 -0.14", "Pt -2.81 -0.04 -0.14", "Pt 4.22 -2.46 -0.12", "Pt 1.42 -7.29 -0.12", "Pt 2.85 -4.89 -0.13", "Pt -1.37 -7.30 -0.10", "Pt 2.83 -0.03 -0.10", "Pt -1.38 2.36 -0.10", "Pt -5.55 -4.86 -0.10"]}}, "as_the_other_functionals_relaxed_it": {"rev-vdW-DF2": {"lattice_longer_by_percent": 0.7, "bond_from_its_W_to_Pt_ang": 2.52}}, "orbital_levels_from_the_vacuum_eV": {"about": "An empty level within 1.2 eV of the vacuum is left out.", "r²SCAN+rVV10": {"free_adsorbate": {"highest_filled": -5.87, "lowest_empty": -5.34}}}, "notes_on_the_results": {"doubts": ["In r²SCAN+rVV10, the DFT code gave the warning unconfirmed_state for the slab with the adsorbate."]}, "runs_below": "They are those on the slab with its adsorbate, and any that ran out of memory. The references' had like inputs, and are left out with their warnings. The first steps were stopped after six on purpose, which the DFT code can call a failure.", "run_times": ["relaxations with a learned potential, and not DFT (70 atoms): 17 s on one shared H100.", "search for poses with the learned potential PET-MAD-S 1.6.0 and D3 (70 atoms): 968 s on 16 vCPUs (AMD EPYC).", "r²SCAN+rVV10 first steps from several poses in the DFT code, 3 runs (70 atoms): 1,726 to 6,814 s each on 16 vCPUs (Intel Xeon).", "r²SCAN+rVV10 relaxation (70 atoms): 598 s on 16 vCPUs (Intel Xeon).", "run in the DFT code that needed more memory: 2,014 s on 16 vCPUs (Intel Xeon).", "r²SCAN+rVV10 forces at displaced structures, for vibrations, in the DFT code (70 atoms): 18,927 s on 32 vCPUs (Intel Xeon).", "r²SCAN+rVV10 single point, 4 runs (70 atoms): 1,180 to 5,649 s each on 16 vCPUs (AMD EPYC, Intel Xeon).", "rev-vdW-DF2 relaxation (70 atoms): 539 s on 16 vCPUs (Intel Xeon).", "rev-vdW-DF2 single point (70 atoms): 129 s on 8 vCPUs (Intel Xeon).", "vdW-DF2 relaxation (70 atoms): 2,159 s on 16 vCPUs (Intel Xeon).", "vdW-DF2 single point (70 atoms): 91 s on 16 vCPUs (Intel Xeon)."]}